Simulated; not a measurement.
{"formula": "TaNbZn", "space_group": "Cmmm", "property": "plasma frequency and Fermi velocity", "method": {"name": "r²SCAN", "program": "The DFT code and BoltzTraP2 26.3.1", "known_error": "In our tests on 28 metals, its plasma frequencies missed the measured ones by 13% in the median and were mostly too high, most of all in the magnets Fe and FeSn, at 1.7 and 2.6 times the measured."}, "notes": ["BoltzTraP2 interpolated the bands from 336 irreducible k-points. The sums over the Fermi surface are at 300 K, without spin–orbit coupling. The plasma frequency is Drude's, unscreened. All electrons are taken to have one mean free path λ, which isn't calculated. Correlations that make electrons heavier are left out."], "values": {"plasma_frequency_eV": 3.97, "rms_fermi_velocity_1e5_m_per_s": 4.35, "resistivity_times_mean_free_path_1e-16_ohm_m2": 14.6, "lowest_plasma_frequency_eV": 3.77, "highest_plasma_frequency_eV": 4.15, "resistivity_times_mean_free_path_along_best_axis_1e-16_ohm_m2": 12.3, "resistivity_times_mean_free_path_along_worst_axis_1e-16_ohm_m2": 16.2}, "structure": {"cell": {"a": 4.295, "b": 12.831, "c": 3.621}, "sites": [["Ta", "2a", 0, 0, 0], ["Ta", "2c", 0.5, 0, 0.5], ["Nb", "4i", 0, 0.3297, 0], ["Zn", "4j", 0, 0.1616, 0.5]], "relaxed_in": "r²SCAN", "starting_structure": "a calculated one from the Alexandria database"}, "ground_state": {"method": "r²SCAN", "program": "dft", "energy_above_hull_meV_per_atom": 92, "magnetic_order": "none"}, "notes_on_the_results": {"notes": ["The plasma frequency is 4.15 eV along a, 3.98 along c and 3.77 along b, with a root mean square of 3.97. On their own k-mesh, these sums have 0.53 states per eV and atom at the Fermi level.", "The resistivity times λ is 12.3 × 10⁻¹⁶ Ω m² along a, 16.0 along b and 16.2 along c, with a harmonic mean of 14.6."]}, "run_times": {"this_property": ["r²SCAN single point with band energies (6 atoms, 432 k-points, bands at 136 k-points): 22 s on 4 vCPUs (Intel Xeon).", "r²SCAN single point with band energies, 2 runs (6 atoms, 432 k-points): 5 s (bands at 336 k-points) and 6 s (bands at 320 k-points) on 16 vCPUs.", "BoltzTraP2, band interpolation and Boltzmann transport, 2 runs (6 atoms, 5 bands): 4 s (136 irreducible k-points) and 5 s (336 irreducible k-points) on 4 vCPUs (AMD EPYC).", "Together these used 5.0 vCPU-minutes."]}}